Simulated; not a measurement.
{"formula": "Ba2Pd3Sn5", "space_group": "Ibam", "property": "orbital make-up of the electronic states", "method": {"name": "r²SCAN, with Löwdin's projections of the states", "program": "our DFT code", "known_error": "In our tests on 61 crystals, our DFT code and VASP agreed within 0.05 eV on a centre and 1 point on a share nine times in ten, but another choice of orbitals often changes a share by 10 to 60% of itself, and typically moves a centre by 0.1 eV, or by 0.3 for an early metal's d and 0.7 for a metal's p."}, "notes": ["Our DFT code projects the states on free atoms' orbitals, made orthogonal by Löwdin's method, and our own script averages over energy, so counts and shares are approximate.", "A shell's centre is the mean energy of the middle 80% of its filled states, over all its element's atoms, and its marks are the means around their 10% and 90% points. Its count includes its share of the bonds, so a formally empty shell has one too.", "Energies are from the Fermi level, and states are counted down to −12 eV, or −17 for Ba 5p, Sn 5s and Sn 5p. A shell may have gaps between its marks, so its centre is a mean and needn't be a level. Weight in a distant band can pull a mark far out, and the centre too.", "Densities of states are of both spins, and are converged to about 5%, except beside narrow peaks and in dips. Those at the Fermi level are averaged over about 0.1 eV, so beside a steep edge they take in its tail.", "The rest of the states lies in shells that aren't named, such as most elements' outer s, or in no orbital, as between the atoms. Most metals' empty p shells aren't projected on, so their neighbours' counts and shares take in part of that weight.", "The empty d shell of Ba is projected on for the shares, and not for the counts.", "The d shell of Ba is wide enough to take in part of the neighbours' states, so its weight at the Fermi level can be too high.", "These states are calculated without spin–orbit coupling, which would split Ba 5p and Sn 5p."], "values": {"filled_shells": {"Ba 5p": {"electrons_per_atom": 6.0, "centre_eV": -13.59, "lower_mark_eV": -13.7, "upper_mark_eV": -12.8}, "Pd 4d": {"electrons_per_atom": 9.4, "centre_eV": -3.15, "lower_mark_eV": -4.3, "upper_mark_eV": -1.9}, "Sn 5s": {"electrons_per_atom": 1.5, "centre_eV": -7.26, "lower_mark_eV": -9.4, "upper_mark_eV": -2.3}, "Sn 5p": {"electrons_per_atom": 2.9, "centre_eV": -2.67, "lower_mark_eV": -6.6, "upper_mark_eV": -0.5}}, "states_at_the_fermi_level_per_eV_per_atom": 0.38, "mean_states_per_eV_per_atom_in_ranges_from_the_fermi_level": {"−1.5 to 0 eV": 0.53, "−0.3 to 0 eV": 0.42, "0 to 0.3 eV": 0.41, "0 to 1.5 eV": 0.34}, "shares_at_the_fermi_level_percent": {"Sn 5p": 49, "Ba 5d": 21, "Pd 4d": 16, "Sn 5s": 7, "the rest": 7}, "states_at_the_fermi_level_per_eV_per_atom_of_its_element": {"Ba 5d": 0.4, "Pd 4d": 0.2, "Sn 5s": 0.051, "Sn 5p": 0.37}}, "structure": {"cell": {"a": 11.296, "b": 13.393, "c": 6.755}, "sites": [["Ba", "8j", 0.2423, 0.3667, 0], ["Pd", "4a", 0, 0, 0.25], ["Pd", "8j", 0.1157, 0.6287, 0], ["Sn", "4b", 0.5, 0, 0.25], ["Sn", "8g", 0, 0.245, 0.25], ["Sn", "8j", 0.1451, 0.1033, 0]], "relaxed_in": "r²SCAN", "starting_structure": "a calculated one from the Alexandria database"}, "ground_state": {"method": "r²SCAN", "program": "our DFT code", "energy_above_hull_meV_per_atom": 3, "magnetic_order": "none"}, "notes_on_the_results": {"notes": ["Within 1.5 eV of the Fermi level the density of states, per eV and atom and averaged over about 0.1 eV, is highest (0.64) at −0.95 eV. Within 1.5 eV of the Fermi level it is lowest (0.24) at +1.35 eV."]}, "run_times": {"this_property": ["Our DFT code, r²SCAN single point with density of states, 2 runs (20 atoms, 6×6×6 k-mesh, 12×12×12 k-mesh for the density of states): 3.4 to 4.7 min each on 16 vCPUs (Intel Xeon).", "Of these, the runs added for the analysis of the shells (methods run: r²SCAN) used 54 vCPU-minutes.", "Of these, the runs added for the analysis of the Fermi level (methods run: r²SCAN) used 75 vCPU-minutes.", "A calculation may also rest on runs that weren't added for it."]}}